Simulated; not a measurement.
{"formula": "Sc4Ir2PtZn", "space_group": "R-3m", "property": "Mössbauer parameters", "of": {"nucleus": "193Ir"}, "method": {"name": "r²SCAN", "program": "dft", "known_error": "These runs use's own PAW data, which differ from the ground state's."}, "notes": ["Spin–orbit coupling is left out, which can move the gradients at and beside Ir and Pt. In our tests it moved some heavy elements' by next to nothing, and Bi's in Bi₂Se₃ by over half."], "values": {"sites": {"Ir": {"isomer_shift_mm_per_s": 1.76, "quadrupole_splitting_mm_per_s": -0.04, "Vzz_1e21_V_per_m2": -0.25, "asymmetry": 0, "Vzz_axis": "along c (towards a neighbouring Sc)"}}}, "structure": {"cell": {"a": 4.595, "c": 22.569}, "sites": [["Sc", "6c", 0, 0, 0.1245], ["Sc", "6c", 0, 0, 0.3744], ["Ir", "6c", 0, 0, 0.2488], ["Pt", "3a", 0, 0, 0], ["Zn", "3b", 0, 0, 0.5]], "relaxed_in": "r²SCAN", "starting_structure": "a calculated one from the Alexandria database"}, "ground_state": {"method": "r²SCAN", "program": "dft", "energy_above_hull_meV_per_atom": 12, "magnetic_order": "none"}, "notes_on_the_results": {"notes": ["The parameters are for atoms at rest. Velocities are for the γ ray of 73 keV. The splitting has the sign of eQVzz, for the ground level's tabulated quadrupole moment Q of +751 mb (Stone, IAEA, INDC(NDS)-0833, 2021).", "By Löwdin's projections in the DFT code, Ir's d orbitals hold 8.17 electrons, and dxy + dx²−y² − (dxz + dyz)/2 − dz² is 0.00, with z along the axis of Vzz. These counts move charge from anions to cations, so they compare only between sites with like neighbours, and to about 0.03 electron. A positive imbalance makes Vzz more positive, but uneven p orbitals, which aren't counted, often outweigh it.", "The isomer shift is against Ir metal, from the density at the nucleus by a straight line that is fitted to the measured shifts of 7 sites. So few sites make the known error itself unsure, and five of them are complex ions, which we calculated in salts of our own choice."]}, "run_times": {"this_property": ["r²SCAN single point with electric field gradients (8 atoms, 2,916 k-points): 59 s on 4 vCPUs (Intel Xeon).", "r²SCAN single point with electric field gradients on a coarser k-mesh as a check (8 atoms, 1,372 k-points): 22 s on 4 vCPUs (Intel Xeon).", "r²SCAN single point (8 atoms, 864 k-points): 27 s on 4 vCPUs (AMD EPYC).", "Together these used 7.2 vCPU-minutes."]}}